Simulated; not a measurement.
{"formula": "Na2ZrSi2O7", "space_group": "P-1", "property": "Bader charges", "method": {"name": "r²SCAN, with Bader's analysis of the density", "program": "our DFT code", "known_error": "In our tests on over 100 crystals, our DFT code's and VASP's mean charges of an element differed by 0.01 e in the median, and by about 0.3 e at most, in perchlorates, where our DFT code's match a calculation with all the electrons."}, "notes": ["Sites are numbered by element in the order of the structure's list, and are given only where an element's atoms differ by 0.05 e or more.", "A Bader charge is not an oxidation state: in a salt it's usually smaller, and in an alloy it also counts how the atoms share the space.", "Our own script averages the atoms' charges, and gives any maximum of the density on a bond between two like atoms of a non-metal or metalloid to those atoms.", "The remaining notes are on the crystal's structure and ground state.", "The gap in r²SCAN is typically 20 to 30% too narrow, by our tests."], "structure": {"cell": {"a": 5.436, "b": 6.579, "c": 8.836, "alpha": 71.28, "beta": 87.13, "gamma": 85.51}, "sites": [["Na", "2i", 0.2426, 0.382, 0.1009], ["Na", "2i", 0.2624, 0.153, 0.5052], ["Zr", "2i", 0.2824, 0.791, 0.2714], ["Si", "2i", 0.1806, 0.5618, 0.664], ["Si", "2i", 0.2737, 0.8509, 0.8542], ["O", "2i", 0.0327, 0.0083, 0.7943], ["O", "2i", 0.1036, 0.5042, 0.3235], ["O", "2i", 0.215, 0.6156, 0.8339], ["O", "2i", 0.2084, 0.7801, 0.5137], ["O", "2i", 0.3358, 0.7812, 0.0412], ["O", "2i", 0.3817, 0.3719, 0.6607], ["O", "2i", 0.4781, 0.0691, 0.2521]], "relaxed_in": "r²SCAN", "starting_structure": "a measured one from the Crystallography Open Database"}, "values": {"mean_charges_e": {"Na": 0.89, "Zr": 2.78, "Si": 3.32, "O": -1.6}, "charges_of_unlike_sites_e": {"O1": -1.57, "O2": -1.58, "O3": -1.71, "O4": -1.59, "O5": -1.57, "O6": -1.56, "O7": -1.6}, "mean_basin_volumes_Å3": {"Na": 8.7, "Zr": 10.0, "Si": 2.8, "O": 16.5}}, "ground_state": {"method": "r²SCAN", "program": "our DFT code", "energy_above_hull_meV_per_atom": 0, "magnetic_order": "none"}, "run_times": {"this_property": ["Our DFT code, r²SCAN single point with Bader charges (24 atoms, 144 k-points): 17 s on 16 vCPUs (AMD EPYC)."]}}